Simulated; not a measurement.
{"formula": "V2AlC", "space_group": "R-3m", "property": "magnetic ground state among collinear orders", "method": {"name": "r²SCAN", "program": "dft", "known_error": "On metals of V to Ni other than oxides and halides in our tests, it told rightly whether a magnet has a net moment or is an antiferromagnet in 82 of 96, made strong magnets' net moments 14% too large on average, and gave moments to 13 of 22 that have no magnetic order. Its competing phases and elements may have used one too. Put on one zero, their energies agreed within 0.13 meV per atom in nine of ten, but about one magnetic run in fifty ended in another state."}, "notes": ["The moments are spins alone, and a site's is that within a sphere whose radius is about 0.4 of its atom's shortest bond."], "caution": "Some of these results are doubtful; see the notes after them.", "structure": {"cell": {"a": 2.889, "c": 20.07}, "sites": [["V", "6c", 0, 0, 0.2223], ["Al", "3a", 0, 0, 0], ["C", "3b", 0, 0, 0.5]], "relaxed_in": "r²SCAN", "starting_structure": "a calculated one from the Alexandria database"}, "values": {"magnetic_order": "antiferromagnetic", "kind_of_order_is_decided_in_this_method": false, "net_moment_μB_per_formula_unit": 0.0, "site_moments_μB": {"V": [0.36, -0.36]}, "list_of_orders": [{"order": "the ground state's order (spins opposed in all of the V–V pairs at 2.78 Å and none at 4.75 Å)", "energy_meV_per_magnetic_atom": -0.9}, {"order": "parallel spins (0.2 μB on V)", "energy_meV_per_magnetic_atom": 0}, {"order": "spins opposed in 1/3 of the V–V pairs at 2.78 Å and 1/3 at 4.75 Å", "energy_meV_per_magnetic_atom": 2.8}, {"order": "spins opposed in 2/3 of the V–V pairs at 2.78 Å and 1/3 at 4.75 Å (0.2 μB on V)", "energy_meV_per_magnetic_atom": 4.1}]}, "ground_state": {"method": "r²SCAN", "program": "dft", "energy_above_hull_meV_per_atom": 95}, "notes_on_the_results": {"notes": ["By their coarse meshes of k-points, the list's energies can be several meV off.", "The crystal lies 95 meV per atom above another structure of this formula, one from the Materials Project in space group P6_3/mmc.", "The magnetic order is undecided, since the lowest states are too close to rank with confidence. One of them has a net moment of 0.7 μB per formula unit, and the values are for another. Spins are opposed in all of the V–V pairs at 2.79 Å and in none at 2.89 Å. The spins form (001) layers 2.2 to 4.5 Å apart, two up and two down. DFT often gives a metal weak moments that the real one lacks, so this one's may not be real.", "This is the lowest state found from ten collinear starts. The list's distances and energies, per V, are from rougher runs with fewer k-points, on the structure relaxed from parallel spins. With the two compared states relaxed and with the full k-points, this state lies 1.5 meV per V below parallel spins. The list leaves out further states, from +5.4 up."]}}